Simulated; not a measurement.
{"formula": "Sc2Zn2Ga", "space_group": "C2/m", "property": "Bader charges", "method": {"name": "r²SCAN, with Bader's analysis of the density", "program": "our DFT code", "known_error": "In our tests on over 100 crystals, our DFT code's and VASP's mean charges of an element differed by 0.01 e in the median, and by about 0.3 e at most, in perchlorates, where our DFT code's match a calculation with all the electrons."}, "notes": ["Sites are numbered by element in the order of the structure's list, and are given only where an element's atoms differ by 0.05 e or more.", "A Bader charge is not an oxidation state: in a salt it's usually smaller, and in an alloy it also counts how the atoms share the space.", "Our own script averages the atoms' charges, and gives any maximum of the density on a bond between two like atoms of a non-metal or metalloid to those atoms.", "Electrons between the atoms, as in an electride, count as an atom's unless the density has a maximum there."], "caution": "The crystal's structure or ground state is in some doubt; see the notes after the results.", "structure": {"cell": {"a": 10.072, "b": 4.152, "c": 9.742, "beta": 116.05}, "sites": [["Sc", "4i", 0.0158, 0, 0.3326], ["Sc", "4i", 0.1834, 0, 0.0956], ["Zn", "4i", 0.3621, 0, 0.4371], ["Zn", "4i", 0.4731, 0, 0.1149], ["Ga", "4i", 0.2756, 0, 0.6689]], "relaxed_in": "r²SCAN", "starting_structure": "a calculated one from the Alexandria database"}, "values": {"mean_charges_e": {"Sc": 1.5, "Zn": -1.02, "Ga": -0.96}, "charges_of_unlike_sites_e": {"Zn1": -0.6, "Zn2": -1.44}, "mean_basin_volumes_Å3": {"Sc": 12.7, "Zn": 22.0, "Ga": 22.1}}, "ground_state": {"method": "r²SCAN", "program": "our DFT code", "energy_above_hull_meV_per_atom": 76, "magnetic_order": "ferromagnetic", "kind_of_order_is_decided_in_this_method": false}, "notes_on_the_results": {"notes": ["The remaining notes are on the crystal's structure and ground state.", "The magnetic order is undecided, since the lowest states are too close to rank with confidence. DFT often gives a metal weak moments that the real one lacks, so this one's may not be real."]}, "run_times": {"this_property": ["Our DFT code, r²SCAN single point with Bader charges (10 atoms, 540 k-points, spin-polarised): 72 s on 16 vCPUs (Intel Xeon)."]}}